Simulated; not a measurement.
{"formula": "LaCuTeSe", "space_group": "P2_1/c", "property": "surface energy and band edges", "of": {"face": "(0 1 1)", "termination": "Cu, with Te at 0.33 Å beneath it as cut"}, "method": {"name": "r²SCAN+rVV10 on a slab, with HSE06 for the band edges that are marked so", "program": "dft", "known_error": "In our tests on ten faces, ionisation energies were on average 0.4 eV off in HSE06 and 0.8 in r²SCAN, and up to 1.1 and 1.7 too low (MgO), and seven faces' affinities 0.3 and 0.4 eV off on average, and up to 0.9 and 1.2; the surface energy is untested."}, "notes": ["The cut breaks 5.5 Cu–Te (2.64 to 2.72 Å), 5.5 La–Se (2.98 to 3.02 Å) and 2.8 La–Te (3.25 Å) bonds per nm², besides 2.8 Cu–Cu (2.63 Å) and 2.8 La–Cu (3.46 Å) contacts, for the two new faces together.", "The slab is bare and stoichiometric. A learned potential (PET-OMat) chose its cut and starting positions, from which r²SCAN+rVV10 relaxed it, with its middle held. A reconstruction may have been missed.", "The remaining notes are on the crystal's structure and ground state.", "r²SCAN+rVV10 puts Cu's and Ag's filled d levels too high, so such a compound's gap is typically 0.6 to 1.1 eV too narrow, and can close.", "With spin–orbit coupling a gap in r²SCAN+rVV10 is usually too narrow, so it needn't be nearer the real one than the gap without."], "caution": "Some of these results are doubtful; see the notes after them.", "structure": {"cell": {"a": 6.645, "b": 7.897, "c": 7.573, "beta": 94.96}, "sites": [["La", "4e", 0.1582, 0.0353, 0.2842], ["Cu", "4e", 0.4453, 0.655, 0.4549], ["Te", "4e", 0.3801, 0.1059, 0.7234], ["Se", "4e", 0.0967, 0.7254, 0.5002]], "relaxed_in": "r²SCAN+rVV10", "starting_structure": "a calculated one from the Open Quantum Materials Database", "slab": {"atoms": 48, "thickness_A": 16.4, "surface_cell": {"a": 6.64, "b": 10.94, "gamma": 93.4}}}, "values": {"surface_energy_J_per_m2": 0.67, "ionisation_energy_eV": 4.48, "electron_affinity_eV": 3.81, "ionisation_energy_hse06_eV": 4.74, "electron_affinity_hse06_eV": 3.72, "gap_at_face_eV": 0.67, "tensile_surface_stress_averaged_over_directions_N_per_m": 0.6, "outer_atoms_move_out_from_slab_middle_A": {"Cu": -1.37}}, "ground_state": {"method": "r²SCAN+rVV10", "program": "dft", "energy_above_hull_meV_per_atom": 0, "magnetic_order": "none"}, "notes_on_the_results": {"notes": ["Those differ slightly, which adds to the error of any difference between the runs, and can by itself fail a check.", "Relaxing moves Cu atoms by up to 1.4 Å, so the values are of a face that has rearranged, and may no longer end as it was cut.", "The values leave out spin–orbit coupling, which takes the crystal's gap from 0.67 to 0.51 eV, and can move both band edges."]}, "run_times": {"this_property": ["The learned potential PET-OMat, first guess at the structure, which DFT may not use (16 atoms): 8 s on 4 vCPUs (AMD EPYC).", "The learned potential PET-OMat, screening and relaxations of candidate slabs, 3 runs (at most 128 atoms): from 68 s (1 face) to 6.0 min (13 faces) on 16 vCPUs, summing to 8.9 min.", "r²SCAN+rVV10 relaxation in a fixed cell, 8 runs (cell with vacuum): from 59 s (32 atoms, 12 k-points, 5 steps) to 4.3 min (96 atoms, 6 k-points, 8 steps) on 16 vCPUs (Intel Xeon), summing to 20 min.", "r²SCAN+rVV10 single point, 14 runs: from 13 s (16 atoms, 105 k-points) to 3.4 min (96 atoms, 9 k-points, cell with vacuum) on 16 vCPUs, summing to 17 min.", "r²SCAN+rVV10 single point (16 atoms, 72 k-points): 43 s on 4 vCPUs (Intel Xeon 6975P-C).", "r²SCAN+rVV10 single point with band energies, 4 runs (cell with vacuum): from 1.9 min (48 atoms, 15 k-points, bands at 17 k-points) to 6.7 min (96 atoms, 9 k-points, bands at 14 k-points) on 16 vCPUs (Intel Xeon), summing to 20 min.", "r²SCAN+rVV10 single point with band energies, 2 runs (16 atoms, bands at 1 k-point): 29 s (40 k-points) and 32 s (54 k-points) on 4 vCPUs (Intel Xeon).", "HSE06 single point (16 atoms, 40 k-points): 30 s on 32 vCPUs (Intel Xeon).", "HSE06 single point, 4 runs (cell with vacuum): from 2.0 min (32 atoms, 6 k-points) to 9.8 min (64 atoms, 4 k-points) on 16 vCPUs (Intel Xeon), summing to 24 min.", "HSE06 single point (16 atoms, 40 k-points): 4.5 min on 32 vCPUs (AMD EPYC).", "Together these used 27 vCPU-hours.", "These runs were for 4 cuts of its faces together."]}}